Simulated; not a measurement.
{"formula": "PdPtAgZn", "space_group": "P4mm", "property": "electric field gradients and quadrupole couplings", "method": {"name": "r²SCAN", "program": "our DFT code", "known_error": "These runs use's own PAW data, which differ from the ground state's."}, "notes": ["The gradients are for atoms at rest. Vzz is the tensor's principal value of largest size. A coupling is the size of eQVzz/h, for the isotope's tabulated quadrupole moment Q (Stone, IAEA, INDC(NDS)-0833, 2021).", "Spin–orbit coupling is left out, which can move the gradients at and beside Pt. In our tests it moved some heavy elements' by next to nothing, and Bi's in Bi₂Se₃ by over half.", "We haven't compared a gradient at Pt with measurement, so the known error doesn't cover it."], "caution": "Some of these results are doubtful; see the notes after them.", "structure": {"cell": {"a": 2.897, "c": 7.178}, "sites": [["Pd", "1a", 0, 0, 0], ["Pt", "1a", 0, 0, 0.4472], ["Ag", "1b", 0.5, 0.5, 0.7264], ["Zn", "1b", 0.5, 0.5, 0.2227]], "relaxed_in": "r²SCAN", "starting_structure": "a calculated one from the Alexandria database"}, "values": {"sites": {"Pd": {"Vzz_1e21_V_per_m2": 3.18, "asymmetry": 0.0, "isotope": "105Pd", "quadrupole_coupling_size_MHz": 50.8, "highest_NQR_line_MHz": 15.2}, "Pt": {"Vzz_1e21_V_per_m2": 8.28, "asymmetry": 0.0, "Vzz_axis": "along c"}, "Ag": {"Vzz_1e21_V_per_m2": -1.85, "asymmetry": 0.0}, "Zn": {"Vzz_1e21_V_per_m2": -1.57, "asymmetry": 0.0, "isotope": "67Zn", "quadrupole_coupling_size_MHz": 4.63, "highest_NQR_line_MHz": 1.39}}}, "ground_state": {"method": "r²SCAN", "program": "our DFT code", "energy_above_hull_meV_per_atom": 12, "magnetic_order": "none"}, "notes_on_the_results": {"notes": ["By Löwdin's projections in our DFT code, Pt's d orbitals hold 9.29 electrons, and dxy + dx²−y² − (dxz + dyz)/2 − dz² is −0.08, with z along the axis of Vzz. These counts move charge from anions to cations, so they compare only between sites with like neighbours, and to about 0.03 electron. A positive imbalance makes Vzz more positive, but uneven p orbitals, which aren't counted, often outweigh it.", "The gradient at Pd and Pt is what is left of large parts that cancel. In our repeats of gradients over 0.3 × 10²¹ V/m² that passed our other checks, our DFT code's and VASP's sizes differed by over a quarter at 3 of 36 sites of Pd.", "At Pd, Ag and Zn, a coarser mesh of k-points may change the gradient by up to a quarter, or by 0.04 × 10²¹ V/m² where it is small."]}, "run_times": {"this_property": ["Our DFT code, r²SCAN single point with electric field gradients (4 atoms, 15,884 k-points): 81 s on 4 vCPUs (Intel Xeon).", "Our DFT code, r²SCAN single point with electric field gradients on a coarser k-mesh as a check (4 atoms, 6,272 k-points): 75 s on 4 vCPUs (Intel Xeon).", "Our DFT code, r²SCAN single point (4 atoms, 3,468 k-points): 34 s on 4 vCPUs (AMD EPYC).", "Together these used 13 vCPU-minutes."]}}